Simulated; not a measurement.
{"title": "Selective deposition: a molecule's loss from a full layer of SiMe₂(nOct)(NMe₂) [(dimethylamino)dimethyl(octyl)silane] on bare W(110), by heat", "notation": "A star marks what is bound to the surface. Where an atom or a bond is called the face's, it may be the layer's.", "scope": "Only a few sorts of loss were searched, and “the by-product” is whatever leaves the layer. The molecule's going back as it came isn't among them. What a scission leaves on the metal wasn't followed further.", "series": [{"series": "Selective deposition: a molecule's loss from a layer of SiMe₂(nOct)(NMe₂) [(dimethylamino)dimethyl(octyl)silane] on each surface, by heat", "what_changes": "the surface"}, {"series": "Selective deposition: a molecule's loss from a layer of each inhibitor on bare W(110), by heat", "what_changes": "the inhibitor"}], "method": {"slab": "The slab was cut from the bulk crystal, with 4 atomic layers. The lowest 2 are held at the bulk's places. Its pattern was then repeated in a wider cell. It carries a layer of SiC₁₁H₂₆N and CH₃ from SiMe₂(nOct)(NMe₂), held by Si–W and N–W bonds (SiMe₂(nOct)(NMe₂) → SiC₁₁H₂₆N* + CH₃*), with 2 in the cell, or 1.3 per nm². Learned potentials proposed that packing, and it's full by our own criterion. For each sort of loss up to three molecules were tried, from the half that the potential finds better held (or the nearest pairs, for a disulfide), and the easiest is given. A weaker one may go sooner, and the last ones later. For this record DFT relaxed all but the 42 held atoms of the slab's 170 (W₈₄Si₂C₂₄H₅₈N₂), in a periodic cell of 12.94 by 12.94 Å at 118° (1.48 nm²) that is 30 Å high.", "dft": "Plane-wave PAW DFT, with a cutoff of 510 eV (around which the plane waves fade out), a 2×2 mesh of k-points shifted from Γ by 0.5 and 0.5 of a step, Gaussian smearing of 0.2 eV and a dipole correction. Structures were converged on r²SCAN+rVV10's own forces, to 0.03 eV/Å unless a doubt says otherwise, by our optimiser, in which a learned potential only chooses the next point. Each energy is then a single point with a search for lower electronic states, magnetic ones included. The values in optB88-vdW, rev-vdW-DF2 and RPBE are such single points on r²SCAN+rVV10's structures, and not those methods' own minima or saddles. RPBE has no dispersion term, so can put a state that dispersion binds, as it does a large adsorbed molecule, far too high.", "search_for_reactions": "The sorts of reaction were chosen by rule, from the molecule's groups and the face's sites. Each was searched with the potential PET-MAD (PET-MAD-S 1.6, learned from r²SCAN without spin), with D3(BJ) added, from many conformers at a few sites of each kind, by climbing from half-made bonds and by driving them. DFT followed the likeliest paths of the likeliest sorts, going by their tops and by how firmly their products are held. A product is its own path's, and a lower one may lie at another site. A saddle has a negative curvature in DFT, and was followed down on both sides. No barrier was searched for between the layer and a path's own start. A lower path, or another reaction altogether, may exist.", "warnings": "The optimiser's points go through the program's interface for dynamics, which can warn of a trajectory's energy whenever the search jumps to an unrelated structure. A real change of electronic state at a given structure shows against its single point, and is then listed as a doubt.", "states": "All of these are r²SCAN+rVV10's, unless a key names another method. An atom's number is its place in the cell, and a bonded neighbour is any atom within about 1.3 times the sum of the covalent radii, which at a saddle can be a mere contact. Energies count from the surface before the step, with any arriving gas far away. An imaginary wavenumber is from DFT's curvature along a direction that the optimiser's model gave, so its size is a lower limit. The dipole is the whole cell's, and is positive where its positive end is on top. Positions are those of the molecule and the atoms that hold it, with the vacuum along +z."}, "known_errors": ["This method's transition states missed our check against measurements: r²SCAN+rVV10 put 18 of 19, mostly of small molecules on silicon and metals, lower against the gas than experiments do, and was off by 0.38 eV on average (76% of their mean size, or 3.7 decades in a rate at 250 °C), and rev-vdW-DF2 by 0.30 eV (59%). A second check judged r²SCAN+rVV10's mean errors by pass marks that we fixed beforehand. Its measurements are mostly of small molecules, and its desorptions mostly of weakly bound ones, near 200 K. The 55 free-energy barriers to desorption from metals were 22% off, mostly too high, which passes, but is no better than guessing one value for all (rev-vdW-DF2 was 30% off, mostly too low, and misses). Without Au and Ag r²SCAN+rVV10's error is 32%, which would miss. The 31 on bare oxides and graphite were 18% off, which passes (rev-vdW-DF2 was 29% off, and misses). The 20 prefactors of desorption were 1.5 decades off, mostly too high, which only just passes, but is no better than guessing one value for all. The 16 free-energy barriers to a first reaction on metals were 26% off, mostly too low, which misses (rev-vdW-DF2 was 26% off, mostly too low, and misses). The 14 free-energy barriers to a layer's decomposition on metals were 51% off, mostly too high, which misses, and is no better than guessing one value for all (rev-vdW-DF2 was 50% off, and misses). The worst was four times too high, in a perfect layer that left its fragments no free site, and 3 more layers gave no value. The 10 chances that a precursor reacts at a collision were 4.2 decades off, too high in 8, which misses, and is no better than guessing one value for all (rev-vdW-DF2 was 4.0 decades off, too high in 8, and misses). About half of those references are our estimates from the dose that saturates a face, whereas the calculation is for its best site. The 12 chances that H₂ or CH₄ reacts at a collision with a metal were 1.6 decades off, too high in 12, which passes (rev-vdW-DF2 was 1.0 decades off, too high in 10, and passes). The 43 full layers' densities were 27% off, which misses. On metals the outcome was right for 42 of 43 molecules that react on heating, and 18 of 27 that leave whole, which misses. Another 5 of its slowest cases hadn't ended. No rate was checked for a precursor of Mo, Ru or Hf, on a native oxide, or for any precursor on a layer.", "Outside the rates, energies are electronic ones, extrapolated to no smearing, with no zero-point, thermal or entropy terms and no spin–orbit coupling. They hold for this slab and coverage, and the slab's size wasn't varied for this case.", "The layer is one small, perfect patch, and its neighbours' rearranging adds noise to every energy. A molecule beside a gap, a step or an earlier loss may go much sooner. One that has made further bonds to the face or to its neighbours, which this layer leaves out, may go much later.", "These are calculated steps on ideal slabs, and no forecast of whether or where a film grows, even where the methods agree. A rule that we built on such steps called 22 of 50 published cases of selective deposition rightly (44%), where always saying “no selectivity” gets 25."], "doubts": ["Only the scission of one of each molecule's Si–C bonds was searched. Its other bonds may part far sooner.", "Some of these results are doubtful; see the notes after them."], "reactions": [{"sort": "Si–C scission", "equation": "C₁₁H₂₆NSi* → C₈H₁₇* + C₃H₉NSi*", "reacting_bonds": {"where_the_path's_search_began": "with the C brought to a W atom bonded to one C, one Si and ten W, for the first molecule that was tried", "bonds_to_break": ["Si128–C140"], "pairs_that_the_search_drew_together": ["C140–W81"], "bonds_free_to_break_or_stay": ["N159–W82"]}, "outcome": "One saddle was found on the path.", "doubts": ["Some of these results are doubtful; see the notes after them."], "values": [{"quantity": "energy of the highest saddle, from the surface before it", "eV": {"r²SCAN+rVV10": 0.61, "optB88-vdW": 0.63, "rev-vdW-DF2": 0.59, "RPBE": 0.47}, "agreement": "The slab's 3 methods with dispersion agree on the sign, and span 0.04 eV, or 7% of r²SCAN+rVV10's value. RPBE, without dispersion, has the same sign as r²SCAN+rVV10."}, {"quantity": "reaction energy with all the products on the surface, from the surface before it", "eV": {"r²SCAN+rVV10": -0.14, "optB88-vdW": 0.03, "rev-vdW-DF2": -0.09, "RPBE": -0.21}, "agreement": "The slab's 3 methods with dispersion lie on both sides of zero, and span 0.17 eV, or 121% of r²SCAN+rVV10's value. RPBE, without dispersion, has the same sign as r²SCAN+rVV10."}], "states": [{"state": "the path's start", "is": "a minimum", "energy_eV": 0.0, "lengths_Å": {"Si128–C140": 1.92, "C140–W81": 2.73, "N159–W82": 2.25}}, {"state": "the saddle", "is": "a saddle", "energy_eV": 0.61, "lengths_Å": {"Si128–C140": 2.89, "C140–W81": 2.33, "N159–W82": 2.26}, "imaginary_wavenumber_per_cm": 81, "bonded_neighbours_Å": {"W81": "C140 2.33, Si128 2.58, 10 W at 2.71 to 3.28", "W82": "N159 2.26, Si128 2.68, 10 W at 2.71 to 3.23", "Si128": "C129 1.89, N159 1.91, W77 2.46, W81 2.58, W82 2.68, W76 3.18", "C140": "H156 1.10, H157 1.12, C139 1.52, W81 2.33", "N159": "C158 1.46, C160 1.47, Si128 1.91, W82 2.26"}, "bader_charges_e": {"W81": 0.26, "W82": 0.33, "Si128": 1.14, "C140": -0.31, "N159": -1.41}, "work_function_eV": 3.18, "dipole_e_Å": 1.54, "other_bonds_since_the_reactants": "W80–H155 formed, and W81–H157 parted"}, {"state": "the path's end", "is": "a minimum", "energy_eV": -0.14, "lengths_Å": {"Si128–C140": 3.51, "C140–W81": 2.41, "N159–W82": 2.27}, "bonded_neighbours_Å": {"W81": "H156 2.02, C140 2.41, Si128 2.58, 10 W at 2.72 to 3.21", "W82": "N159 2.27, Si128 2.69, 10 W at 2.70 to 3.24", "Si128": "N159 1.89, C129 1.90, W77 2.46, W81 2.58, W82 2.69", "C140": "H157 1.13, H156 1.16, C139 1.52, W80 2.24, W81 2.41, W84 2.42", "N159": "C158 1.46, C160 1.47, Si128 1.89, W82 2.27"}, "bader_charges_e": {"W81": 0.14, "W82": 0.34, "Si128": 1.08, "C140": -0.54, "N159": -1.41}, "work_function_eV": 3.11, "dipole_e_Å": 1.59, "other_bonds_since_the_reactants": "W80–C139, W80–C140, W80–H155, W81–H156, W84–C140 and W84–H157 formed, and W81–H157 and W84–C167 parted"}], "positions_Å": {"the saddle": "W76 -2.66 1.64 12.64; W77 -2.92 4.38 12.62; W81 -0.12 2.70 12.79; W82 -0.38 5.51 12.78; Si128 -1.53 3.89 14.59; C129 -1.97 3.27 16.32; C139 0.17 0.75 15.44; C140 0.69 2.07 14.89; H156 0.60 2.81 15.69; H157 1.80 1.97 14.81; C158 0.65 5.42 15.79; N159 -0.60 5.49 15.03; C160 -1.45 6.50 15.68", "the path's end": "W77 -2.93 4.38 12.62; W80 0.05 0.04 12.74; W81 -0.17 2.74 12.72; W82 -0.36 5.49 12.78; W84 2.49 1.16 12.61; Si128 -1.54 3.88 14.59; C129 -1.76 3.13 16.32; C139 0.17 0.33 15.31; C140 0.86 1.33 14.38; H156 0.42 2.38 14.61; H157 1.94 1.46 14.67; C158 0.64 5.26 15.83; N159 -0.58 5.45 15.04; C160 -1.36 6.51 15.69"}, "notes_on_the_results": {"doubts": ["Its top has no imaginary vibration among the atoms that were moved, so it's very flat, or needs more of the face to move.", "At the saddle none of the step's own bonds is clearly forming or breaking: each is either well beyond a bond's length or little changed by the unstable mode, in which H156 moves most. So it's either a very loose saddle or that of another motion on the way, such as a group's turning. Values that rest on it are this path's, and a better path may lie lower."]}}], "rates": {"about": "Rates are by transition-state theory, from each named method's energies on r²SCAN+rVV10's structures, with a value for each temperature. The spread is the range of the methods' logarithms. rev-vdW-DF2 and optB88-vdW are close kin, so their agreement shows little. Gases are ideal, with their translation, rigid rotation, symmetry number and spin. Estimated vibrations come from a rule of ours, which turns a gas's rigid motions into soft vibrations and is fitted to calculated ones, so their prefactors are only typical ones. On 919 calculated states, most of them outside that fit, it misses the free energy's thermal part by 12% on average (about 13-fold in a rate at 280 °C), and by far more with bulky ligands, so it's shifted to match a like calculated state where there is one. “At once” marks a constant over kT/h, about 10¹³ s⁻¹, where this theory fails and no spread is given. A reaction's rate is how fast an unreacted site is converted for good, if that were its only reaction. A product can fall back until its by-product leaves, or until a further step uses it up, which is assumed to take a second. Only the time that a site spends unreacted is counted, so a rate can exceed that step's. Tunnelling, other conformers and a weakly bound molecule's free gliding are left out, so the spread isn't the whole error. These are single steps on an ideal face, and not rates of growth.", "celsius": [150, 250, 350, 450], "reactions": [{"equation": "C₁₁H₂₆NSi* → C₈H₁₇* + C₃H₉NSi*", "note": "By r²SCAN+rVV10 at 150 °C its product mostly falls back, so its rate rests on the assumed further step, and would be higher if that is quicker, as when its parts move apart on the metal or one of them desorbs.", "vibrations": "estimated", "over_its_transition_state": {"log10_prefactor_per_second_at_250_C": 13.5, "arrhenius_activation_energy_eV_at_250_C": {"r²SCAN+rVV10": 0.66, "rev-vdW-DF2": 0.63, "optB88-vdW": 0.68}, "log10_rate_constant_per_second": {"r²SCAN+rVV10": [5.6, 7.1, 8.1, 8.9], "rev-vdW-DF2": [5.9, 7.4, 8.4, 9.1], "optB88-vdW": [5.4, 6.9, 8.0, 8.8], "spread": [0.5, 0.5, 0.4, 0.3]}}, "log10_reverse_rate_constant_per_second": {"r²SCAN+rVV10": [4.0, 5.8, 7.0, 7.9], "rev-vdW-DF2": [4.9, 6.5, 7.7, 8.5], "optB88-vdW": [5.7, 7.2, 8.2, 9.0], "spread": [1.7, 1.4, 1.2, 1.1]}, "log10_rate_of_first_reaching_its_product_per_site_per_second": {"r²SCAN+rVV10": [5.6, 7.1, 8.1, 8.9], "rev-vdW-DF2": [5.9, 7.4, 8.4, 9.1], "optB88-vdW": [5.4, 6.9, 8.0, 8.8], "spread": [0.5, 0.5, 0.4, 0.3]}, "log10_rate_per_site_per_second": {"r²SCAN+rVV10": [1.7, 1.3, 1.1, 1.0], "rev-vdW-DF2": [1.0, 0.8, 0.7, 0.6], "optB88-vdW": [-0.3, -0.3, -0.2, -0.2], "spread": [2.0, 1.6, 1.3, 1.2]}}]}, "notes_on_the_results": {"doubts": ["In C₁₁H₂₆NSi* → C₈H₁₇* + C₃H₉NSi* nothing was followed to the gas. Its products lie where the path ended, which may be far above their lowest places. So the molecule may decompose nearly as fast as it crosses that top."]}, "run_times": ["r²SCAN+rVV10 relaxation, with the learned potential PET-MAD choosing the steps (170 atoms): 227 s on 16 vCPUs (AMD EPYC).", "r²SCAN+rVV10 single point, with a search for lower electronic states, 4 runs (170 atoms): 1,257 to 3,319 s each on 16 vCPUs (AMD EPYC, Intel Xeon).", "search for the step's paths with the learned potential PET-MAD and D3(BJ) (170 atoms): 5,034 s on 32 vCPUs (AMD EPYC).", "r²SCAN+rVV10 search for saddles and their ends in the DFT code, with the learned potential PET-MAD choosing the steps (170 atoms): 12,625 s on 16 vCPUs (Intel Xeon).", "rev-vdW-DF2 single point, with a search for lower electronic states (170 atoms): 671 s on 16 vCPUs (Intel Xeon).", "optB88-vdW single point, with a search for lower electronic states (170 atoms): 1,461 s on 16 vCPUs (Intel Xeon).", "RPBE single point, with a search for lower electronic states (170 atoms): 928 s on 16 vCPUs (Intel Xeon).", "rev-vdW-DF2 single points on 2 structures in the DFT code, with a search for lower electronic states (170 atoms): 1,276 s on 16 vCPUs (Intel Xeon).", "optB88-vdW single points on 2 structures in the DFT code, with a search for lower electronic states (170 atoms): 3,224 s on 16 vCPUs (Intel Xeon).", "RPBE single points on 2 structures in the DFT code, with a search for lower electronic states (170 atoms): 2,936 s on 16 vCPUs (Intel Xeon).", "r²SCAN+rVV10 force constants by finite differences in the DFT code, 4 runs (170 atoms): 2,501 to 4,577 s each on 16 vCPUs (AMD EPYC, Intel Xeon)."]}